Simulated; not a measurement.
{"formula": "Rb4ZnH6", "space_group": "Cm", "property": "refractive index and optical absorption", "method": {"name": "r²SCAN by independent particles, moved to HSE06's gap, without excitons, local fields, phonons or spin–orbit coupling", "program": "dft", "known_error": "In our tests on 54 crystals with direct gaps over 1.2 eV, it missed the refractive index measured below the gap by 3% on average, while Abbe numbers were about a quarter too high, and absorption near the edge was often only half the measured."}, "notes": ["Coordinates of k are in the reciprocal axes of the conventional cell.", "The remaining notes are on the crystal's structure and ground state.", "The gap in r²SCAN is typically 20 to 30% too narrow, by our tests."], "values": {"refractive_index_at_long_wavelengths": 1.64, "electronic_permittivity": 2.69, "refractive_index_at_589_nm": 1.69, "refractive_index_at_589_nm_by_polarisation": {"at 20° from c": 1.67, "along b": 1.68, "at 11° from a": 1.7}, "birefringence_at_long_wavelengths": 0.02, "birefringence_at_589_nm": 0.027, "abbe_number": 19, "onset_of_direct_absorption_at_1_per_μm_eV": 4.2, "onset_above_band_gap_eV": 0.09, "onset_of_direct_absorption_at_10_per_μm_eV": 4.37, "direct_absorption_at_589_nm_per_μm": 0, "efficiency_of_an_ideal_solar_cell_0.5_μm_thick_by_direct_absorption_percent": 0.0}, "structure": {"cell": {"a": 12.063, "b": 5.874, "c": 8.271, "beta": 121.17}, "sites": [["Rb", "2a", 0, 0, 0], ["Rb", "2a", 0.2058, 0, 0.7104], ["Rb", "2a", 0.4184, 0, 0.4814], ["Rb", "2a", 0.7304, 0, 0.1119], ["Zn", "2a", 0.729, 0, 0.5053], ["H", "2a", 0.2538, 0, 0.0793], ["H", "2a", 0.4757, 0, 0.8593], ["H", "2a", 0.7257, 0, 0.7043], ["H", "2a", 0.8807, 0, 0.5491], ["H", "4b", 0.1561, 0.27, 0.3823]], "relaxed_in": "r²SCAN", "starting_structure": "a calculated one from the Alexandria database"}, "ground_state": {"method": "r²SCAN", "program": "dft", "energy_above_hull_meV_per_atom": 55, "magnetic_order": "none"}, "notes_on_the_results": {"notes": ["Every transition is moved up by 0.59 eV, which makes the least direct gap 4.20 eV, as in HSE06. The band gap in HSE06 is 4.11 eV, and without phonons nothing is absorbed between the two.", "The transition across r²SCAN's least direct gap, at the zone-boundary point k = (0.5, 0.5, 0), is weak: its Kane energy 2|p|²/m is 0.29 eV, as a mean over polarisations. The first transition at that point whose mean Kane energy is 1 eV or more lies 1.20 eV higher.", "The polarisations' onsets lie close together: their spread, from where one reaches 1 per μm to where all do, is 0.01 eV.", "Up to 11 eV, the mean ε₂, smoothed by 0.1 eV, has peaks of 3.3 at 5.8 eV, 3.0 at 6.7 eV and 2.1 at 8.1 eV.", "The onsets share the error of HSE06's gap. In our tests on crystals other than halides to which it gave 4 to 6 eV, HSE06 missed 14 measured band gaps by 0.4 eV on average, nearly always too narrow, and 28 edges of absorption by as much, either way.", "The remaining notes are on the crystal's structure and ground state.", "The crystal's relaxation began in space group Cc with 22 atoms in the primitive cell, and ended within 0.03 Å of the higher symmetry of space group Cm."]}, "run_times": {"this_property": ["HSE06 single point with band energies (11 atoms, 30 k-points, bands at 8 k-points): 22 s on 16 vCPUs (Intel Xeon).", "r²SCAN single point with independent-particle optics (11 atoms, 72 k-points, 36-point k-mesh for the optics, 75 bands, k·p interpolation between the k-points): 37 s on 4 vCPUs (Intel Xeon).", "r²SCAN single point with independent-particle optics (11 atoms, 72 k-points, 1 k-point for the optics, 25 empty bands): 20 s on 4 vCPUs (Intel Xeon).", "Together these used 9.7 vCPU-minutes."]}}